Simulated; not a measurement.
{"formula": "Li2UTi2S6", "space_group": "C2/m", "property": "band gap", "method": {"name": "HSE06, without phonons or spin–orbit coupling", "program": "dft", "known_error": "We have no test on such magnets, and in our tests on four magnetic dioxides of actinides HSE06 missed the measured gap by 0.3 eV on average."}, "notes": ["The least direct gap is taken within one spin.", "HSE06 can hold up moments and open a false gap in a compound that is really a metal, as many with one d electron or a mixed valence are.", "HSE06 with spin–orbit coupling isn't set up here for magnets.", "Spin–orbit coupling, which is left out, splits a partly filled f shell, and may change this gap markedly.", "Coordinates of k are in the reciprocal axes of the conventional cell.", "The remaining notes are on the crystal's structure and ground state.", "A partly filled 5f shell has several states in r²SCAN, and a calculation can end in one that is up to 0.1 eV per atom above the lowest, with another gap and another ranking of the magnetic orders.", "The ground state's moments on uranium are the spins alone, without the orbital moments that spin–orbit coupling brings. The real moments on uranium, and their order, may be quite different, or they may vanish.", "r²SCAN puts the filled 5f levels of uranium too high and the empty ones too low, which can close a gap, and then makes its magnetic order unreliable.", "Without a U, r²SCAN can turn an insulating sulfide or selenide with moments into a metal, as r²SCAN did GaV₄S₈ in our tests, though most such metals had no gap in HSE06 either.", "r²SCAN can give a metal moments that are too large, or that the real one lacks, and can choose the wrong order."], "caution": "The crystal's structure or ground state is in some doubt; see the notes after the results.", "structure": {"cell": {"a": 6.302, "b": 11.042, "c": 6.493, "beta": 109.05}, "sites": [["Li", "4g", 0, 0.1674, 0], ["U", "2c", 0, 0, 0.5], ["Ti", "4h", 0, 0.3344, 0.5], ["S", "4i", 0.2733, 0, 0.2632], ["S", "8j", 0.2486, 0.3216, 0.2657]], "relaxed_in": "r²SCAN", "starting_structure": "a calculated one from the Alexandria database"}, "values": {"band_gap_eV": 0.9, "gap_type": "indirect", "valence_top_at": "Γ", "conduction_bottom_at": "zone-boundary point k = (0, 1, 0)", "least_direct_gap_eV": 1.04, "least_direct_gap_at": "zone-boundary point k = (0, 1, 0)", "band_gap_with_spin_orbit_eV": null}, "ground_state": {"method": "r²SCAN", "program": "dft", "energy_above_hull_meV_per_atom": 43, "band_gap_eV": 0.0, "band_gap_with_spin_orbit_eV": 0.0, "magnetic_order": "ferromagnetic", "kind_of_order_is_decided_in_this_method": false}, "notes_on_the_results": {"notes": ["Both edges belong to the majority spin.", "The structure was relaxed as a metal's, since r²SCAN leaves it no gap.", "The remaining notes are on the crystal's structure and ground state.", "The magnetic order is undecided, since the lowest states are too close to rank with confidence."]}, "run_times": {"this_property": ["HSE06 single point with band energies, 2 runs (11 atoms, 80 k-points, bands at 9 k-points, spin-polarised): 17 to 52 min each on 16 vCPUs (Intel Xeon).", "PBEsol+U single point, 2 runs (11 atoms, 18 k-points, spin-polarised): 15 to 50 s each on 4 vCPUs (Intel Xeon).", "PBEsol+U search for the lowest filling of the orbitals (11 atoms, 18 k-points, spin-polarised, light settings): 6.0 min on 4 vCPUs (Intel Xeon).", "Together these used 19 vCPU-hours."]}}